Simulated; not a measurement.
{"formula": "TiMnGa4", "space_group": "P4/mmm", "property": "electric field gradients and quadrupole couplings", "method": {"name": "r²SCAN", "program": "dft", "known_error": "In our tests on 74 crystals, none a known magnet or with a U, 83 quadrupole couplings lay typically 10% from the measured ones, but small ones can be far off, and in four salts with nearly degenerate d orbitals Fe's Mössbauer splittings were mostly 1.6 to 3 times too large."}, "notes": ["The gradients are for atoms at rest. Vzz is the tensor's principal value of largest size. A coupling is the size of eQVzz/h, for the isotope's tabulated quadrupole moment Q (Stone, IAEA, INDC(NDS)-0833, 2021).", "The gradients are those of the magnetic state, whose order, uneven filling of the orbitals or slight distortion can give a site a gradient or an asymmetry that the structure's symmetry forbids. Where it makes a site's atoms differ, the largest is given. An NQR line leaves out the hyperfine field of that order, which would split it.", "The remaining notes are on the crystal's structure and ground state.", "r²SCAN can give a metal moments that are too large, or that the real one lacks, and can choose the wrong order."], "caution": "Some of these results are doubtful; see the notes after them.", "structure": {"cell": {"a": 4.398, "c": 5.368}, "sites": [["Ti", "1a", 0, 0, 0], ["Mn", "1b", 0, 0, 0.5], ["Ga", "4i", 0, 0.5, 0.2615]], "relaxed_in": "r²SCAN", "starting_structure": "a calculated one from the Alexandria database"}, "values": {"sites": {"Ti": {"Vzz_1e21_V_per_m2": -6.7, "asymmetry": 0.0, "isotope": "49Ti", "quadrupole_coupling_size_MHz": 40.0, "highest_NQR_line_MHz": 8.57}, "Mn": {"Vzz_1e21_V_per_m2": -6.09, "asymmetry": 0.0, "isotope": "55Mn", "quadrupole_coupling_size_MHz": 48.6, "highest_NQR_line_MHz": 14.6}, "Ga": {"Vzz_1e21_V_per_m2": 15.2, "asymmetry": 0.68, "Vzz_axis": "at right angles to c", "isotope": "69Ga", "quadrupole_coupling_size_MHz": 62.8, "highest_NQR_line_MHz": 33.7}}}, "ground_state": {"method": "r²SCAN", "program": "dft", "energy_above_hull_meV_per_atom": 125, "magnetic_order": "antiferromagnetic"}, "notes_on_the_results": {"notes": ["By Löwdin's projections, Ga's p orbital along the axis of Vzz holds 0.53 electrons, and the two across it 0.82 each on average. These counts move charge from anions to cations, so they compare only between sites with like neighbours, and to about 0.03 electron. In our tests such counts followed large changes of a gradient, but not always those of about 10%.", "At Ti and Mn, a coarser mesh of k-points may change the gradient by up to a quarter, or by 0.04 × 10²¹ V/m² where it is small."]}, "run_times": {"this_property": ["r²SCAN single point with electric field gradients, 2 runs (12 atoms, spin-polarised): 16 s (432 k-points) and 23 s (10×10×10 k-mesh) on 16 vCPUs (AMD EPYC).", "r²SCAN single point (12 atoms, 432 k-points, spin-polarised): 19 s on 16 vCPUs (AMD EPYC).", "Together these used 15 vCPU-minutes."]}}